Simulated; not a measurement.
{"material": "amorphous SiO₂/largely crystalline HfO₂ with an oxide layer of 75% Ge and 25% Dy", "family": "dipole layers between amorphous silica and largely crystalline hafnia", "design": {"dopant": "Dy", "codopant": "Ge", "share": 75}, "added_cations_1e14_per_cm2": {"Dy": 1.81, "Ge": 5.44}, "method": "Learned potentials made this structure. NEP89 quenched the two films, and PET-MAD relaxed them, and then, with every mass set to 25 u, melted the middle of the stack at 5000 K, held it at 3200 K for 4.5 ps, cooled it to 1400 K in 9 ps and then to 100 K, and relaxed it. r²SCAN in our DFT code at 500 eV (PAW, Γ point, dipole correction) then relaxed it for up to 12 steps, towards 0.12 eV/Å. Atoms tagged 0 stayed where the potentials put them, and those tagged 2 moved as one body. The undoped stacks' and crystalline oxides' values were calculated beforehand in our DFT code, with the same PAW files. A threshold shift is the vacuum step of a blank, which is the same stack with a layer of HfO₂, less this stack's. The learned potential is poor for open 4f shells, so it melted Y in place of Dy, and only the DFT relaxation tells the two apart. There Dy is trivalent, with its 4f electrons held in the core, so their levels are left out of the gap.", "check_against_measurements": "This method missed its check: for six elements, differences between mean shifts were 0.32 V off, where 0.25 was allowed and predicting no change gives 0.44. That supports a large change's direction, and not its size. The other quantities are unchecked. Measured with Dy alone, in other stacks: about −0.25 V from a 1 nm cap, of which an unknown share reached the interface (Van Elshocht et al., Journal of Vacuum Science and Technology B 27, 209, 2009). No measured shift was compared for Ge.", "limits": "There is no silicon channel, gate metal or fixed charge, and the layer was put at the interface by hand. The potentials have no explicit long-range electrostatics. PET-MAD's energies favour large dipoles more than r²SCAN's do, so it probably exaggerates differences between layers. The slab's free faces can set its gap. The melt's height is fixed by an assumed volume for each oxide, which the added thickness mostly repeats.", "note": "This is one small glass. Its step scatters from glass to glass by 0.6 to 1.2 V, depending on the layer, so only the mean of many is a prediction. A state's shares are as our DFT code divides it among the atoms, and another division would give other shares.", "caution": "Some of these results are doubtful; see the notes after them.", "zero_of_the_shifts": "The blank only adds HfO₂ to HfO₂, which should shift nothing, yet its vacuum step lies 0.26 ± 0.05 V from that of the stack with no layer, for an unknown cause. So the zero of these shifts is unsure by about that much, and those from the blank were mostly more negative than the measured ones. This layer's mean shift is negative from the blank and positive from the stack with no layer, so the calculation doesn't show which way it moves a threshold.", "threshold_shift_of_all_cells_V": {"mean": -0.14, "standard_error": 0.072, "cells": 127, "mean_from_the_stack_with_no_layer": 0.128}, "r2SCAN": {"vacuum_step_hafnia_less_silica_eV": -0.706, "slab_gap_eV": 3.65, "highest_filled_state_shares": {"O": 0.95, "Si": 0.0, "Hf": 0.04, "Ge": 0.0, "Dy": 0.01}, "lowest_empty_state_shares": {"O": 0.53, "Si": 0.05, "Hf": 0.26, "Ge": 0.16, "Dy": 0.01}, "threshold_shift_V": -0.396, "largest_force_left_eV_per_angstrom": 0.117, "dopants": {"Dy": {"effective_coordination_number": 4.92, "oxygen_bond_angstrom": 2.197, "share_of_its_oxygens_on_Si": 0.1, "share_of_its_oxygens_on_Hf": 0.5}, "Ge": {"effective_coordination_number": 4.34, "oxygen_bond_angstrom": 1.796, "share_of_its_oxygens_on_Si": 0.22, "share_of_its_oxygens_on_Hf": 0.57}}, "Si_O_Si_bridges": 44, "oxygens_on_one_Si": 7, "O_O_bonds": 0}, "structure_from_the_learned_potentials": {"cell_angstrom": [10.5, 10.5, 29.0], "elements": "O Si O Si O O Si Si O Si O Si O O O O Si O O O O Si Si O O O Si O O O O O Si O O O O Si O O O O Si O O Si Si Si O O O Si O O Si O O O O O O Si Si O O O O O Si Si Si Si O O O O O Hf O Hf O Hf O O O O Hf O O O Hf O O O Hf Hf O O O O O Hf O O O Hf O O O O O Hf Hf Hf Hf Hf Hf O O Hf O O O O Hf Hf O Hf O O Hf O Hf O O O O Hf Hf Hf O O O O O O O Ge Ge Ge Ge O O O O Dy O O O O Ge O O O O Ge Dy", "tags": "11000111100000111010100001100110101010001001010000001100100111111111110012121112111122121221121111122122122212211212212221221212222211112212121111111111111111111111111", "positions_angstrom": [[3.307, 10.163, 12.963], [7.288, 3.57, 10.869], [5.775, 4.204, 5.513], [0.482, 7.724, 6.157], [7.397, 4.171, 7.523], [3.069, 3.498, 9.808], [5.756, 10.127, 10.911], [2.536, 8.804, 12.523], [6.568, 3.225, 12.291], [7.151, 4.893, 6.076], [1.87, 5.605, 8.392], [2.647, 4.184, 8.402], [4.549, 8.046, 6.414], [10.038, 4.964, 7.388], [6.866, 2.63, 9.608], [7.073, 5.094, 10.339], [6.376, 6.444, 9.775], [0.224, 9.252, 5.612], [7.513, 7.636, 9.7], [6.677, 8.81, 7.527], [5.788, 0.951, 11.764], [1.114, 0.074, 6.065], [10.056, 5.0, 5.757], [2.691, 8.866, 8.318], [0.391, 0.531, 7.433], [1.366, 6.036, 11.818], [3.277, 1.246, 13.332], [0.072, 7.45, 7.732], [1.223, 1.496, 5.284], [10.075, 5.942, 9.857], [0.844, 2.83, 10.585], [8.544, 4.627, 5.252], [2.884, 9.739, 9.695], [0.797, 4.043, 5.276], [2.964, 2.124, 11.984], [3.434, 2.932, 5.568], [6.98, 10.19, 9.87], [5.918, 7.465, 7.046], [4.088, 4.281, 7.667], [10.306, 6.548, 5.274], [3.634, 7.596, 12.722], [8.363, 1.619, 7.618], [0.286, 5.98, 8.413], [9.177, 6.682, 12.233], [2.669, 10.062, 6.118], [6.169, 1.82, 13.088], [9.507, 0.617, 8.24], [7.537, 9.067, 8.873], [5.611, 6.534, 8.338], [2.092, 7.518, 6.105], [8.942, 9.605, 8.345], [4.738, 3.371, 6.47], [8.885, 3.311, 11.106], [9.681, 1.071, 9.798], [7.131, 2.637, 8.008], [1.788, 3.089, 7.53], [10.303, 9.917, 15.361], [5.706, 2.26, 7.241], [6.842, 6.506, 6.108], [4.624, 4.964, 13.785], [4.462, 9.849, 9.994], [9.967, 2.103, 11.003], [5.186, 7.495, 12.232], [5.171, 6.71, 10.83], [4.707, 1.8, 13.875], [2.154, 8.954, 10.936], [5.888, 8.926, 11.971], [2.372, 0.8, 9.708], [2.336, 2.23, 10.496], [10.392, 6.164, 11.398], [1.808, 2.898, 5.892], [3.081, 8.616, 6.752], [4.046, 0.343, 18.196], [1.921, 9.094, 23.744], [7.372, 6.292, 15.304], [5.421, 9.092, 23.74], [8.858, 8.186, 19.902], [9.112, 2.556, 17.113], [8.862, 5.666, 20.183], [3.672, 2.695, 23.306], [5.339, 5.613, 19.827], [3.774, 1.828, 19.617], [8.279, 0.535, 16.751], [7.339, 1.299, 14.056], [3.674, 4.164, 21.915], [7.173, 4.163, 21.924], [5.67, 4.263, 18.214], [1.93, 6.652, 23.688], [0.163, 5.508, 18.018], [0.171, 4.167, 21.927], [7.171, 2.69, 23.31], [9.726, 7.845, 17.659], [5.644, 0.316, 20.023], [8.921, 6.65, 23.695], [3.558, 6.963, 19.603], [0.337, 1.587, 19.599], [1.243, 8.447, 13.412], [0.586, 2.731, 17.724], [3.113, 5.941, 17.806], [1.925, 3.843, 23.736], [7.175, 1.438, 21.724], [7.152, 7.071, 19.692], [3.68, 6.693, 21.73], [0.164, 1.441, 21.729], [0.76, 3.787, 13.531], [5.424, 5.282, 22.212], [0.169, 9.413, 21.93], [7.174, 6.691, 21.733], [5.531, 2.877, 19.94], [3.67, 9.413, 21.923], [8.919, 3.842, 23.744], [8.945, 6.062, 16.776], [1.833, 4.261, 18.394], [3.673, 7.944, 23.316], [10.464, 6.832, 19.578], [0.171, 7.946, 23.323], [8.921, 5.283, 22.22], [3.743, 3.374, 18.2], [5.422, 1.399, 23.676], [7.171, 7.943, 23.32], [3.67, 1.438, 21.724], [8.715, 0.278, 20.006], [7.173, 9.41, 21.925], [5.423, 6.649, 23.689], [8.866, 9.553, 18.309], [0.17, 2.695, 23.314], [7.06, 2.79, 17.869], [5.422, 0.026, 22.207], [0.173, 6.694, 21.738], [8.919, 9.094, 23.748], [1.92, 0.03, 22.212], [5.419, 3.841, 23.736], [8.133, 7.419, 13.812], [1.924, 5.498, 20.065], [2.043, 0.341, 20.046], [9.084, 2.631, 19.261], [1.92, 1.403, 23.68], [8.92, 0.03, 22.213], [7.237, 1.816, 19.692], [1.924, 5.283, 22.214], [5.448, 4.692, 16.352], [8.917, 1.4, 23.687], [3.975, 8.341, 18.083], [1.733, 7.99, 19.491], [9.01, 4.218, 16.211], [10.214, 1.348, 12.434], [6.857, 8.99, 18.249], [5.221, 9.471, 18.822], [8.622, 0.291, 14.983], [0.439, 2.164, 13.87], [3.053, 6.812, 16.249], [1.929, 2.852, 19.881], [2.074, 5.79, 15.274], [5.317, 8.143, 20.099], [0.117, 0.112, 18.221], [2.54, 5.012, 13.38], [7.327, 5.937, 18.028], [1.924, 8.281, 16.205], [4.611, 7.209, 15.573], [9.707, 1.816, 15.095], [5.569, 5.789, 14.993], [8.065, 9.294, 14.198], [6.217, 6.89, 13.305], [9.82, 7.112, 15.034], [2.015, 1.443, 14.34], [0.552, 8.403, 15.048], [2.107, 9.636, 18.105]]}, "structure_after_r2SCAN": {"cell_angstrom": [10.5, 10.5, 29.0], "elements": "O Si O Si O O Si Si O Si O Si O O O O Si O O O O Si Si O O O Si O O O O O Si O O O O Si O O O O Si O O Si Si Si O O O Si O O Si O O O O O O Si Si O O O O O Si Si Si Si O O O O O Hf O Hf O Hf O O O O Hf O O O Hf O O O Hf Hf O O O O O Hf O O O Hf O O O O O Hf Hf Hf Hf Hf Hf O O Hf O O O O Hf Hf O Hf O O Hf O Hf O O O O Hf Hf Hf O O O O O O O Ge Ge Ge Ge O O O O Dy O O O O Ge O O O O Ge Dy", "tags": "11000111100000111010100001100110101010001001010000001100100111111111110012121112111122121221121111122122122212211212212221221212222211112212121111111111111111111111111", "positions_angstrom": [[3.279, 10.237, 12.995], [7.253, 3.61, 10.844], [5.775, 4.204, 5.513], [0.482, 7.724, 6.157], [7.397, 4.171, 7.523], [3.065, 3.522, 9.809], [5.724, 10.216, 10.856], [2.481, 8.918, 12.491], [6.477, 3.333, 12.238], [7.151, 4.893, 6.076], [1.87, 5.605, 8.392], [2.647, 4.184, 8.402], [4.549, 8.046, 6.414], [10.038, 4.964, 7.388], [6.843, 2.649, 9.595], [7.066, 5.13, 10.313], [6.356, 6.47, 9.778], [0.224, 9.252, 5.612], [7.498, 7.655, 9.709], [6.677, 8.81, 7.527], [5.775, 1.03, 11.722], [1.114, 0.074, 6.065], [10.056, 5.0, 5.757], [2.691, 8.866, 8.318], [0.391, 0.531, 7.433], [1.294, 6.238, 11.77], [3.215, 1.327, 13.318], [0.072, 7.45, 7.732], [1.223, 1.496, 5.284], [10.033, 5.952, 9.833], [0.8, 2.887, 10.508], [8.544, 4.627, 5.252], [2.863, 9.818, 9.647], [0.797, 4.043, 5.276], [2.886, 2.109, 11.928], [3.434, 2.932, 5.568], [6.972, 10.214, 9.84], [5.918, 7.465, 7.046], [4.088, 4.281, 7.667], [10.306, 6.548, 5.274], [3.551, 7.68, 12.651], [8.363, 1.619, 7.618], [0.286, 5.98, 8.413], [9.086, 6.811, 12.171], [2.669, 10.062, 6.118], [6.098, 1.936, 13.04], [9.507, 0.617, 8.24], [7.537, 9.067, 8.873], [5.611, 6.534, 8.338], [2.092, 7.518, 6.105], [8.942, 9.605, 8.345], [4.738, 3.371, 6.47], [8.839, 3.323, 11.093], [9.672, 1.077, 9.794], [7.131, 2.637, 8.008], [1.788, 3.089, 7.53], [10.219, 10.135, 15.252], [5.706, 2.26, 7.241], [6.842, 6.506, 6.108], [4.544, 5.137, 13.711], [4.439, 9.984, 9.915], [9.946, 2.144, 10.974], [5.104, 7.565, 12.173], [5.124, 6.746, 10.793], [4.645, 1.905, 13.82], [2.13, 9.087, 10.905], [5.79, 8.997, 11.894], [2.319, 0.864, 9.606], [2.286, 2.26, 10.451], [10.313, 6.284, 11.365], [1.808, 2.898, 5.892], [3.081, 8.616, 6.752], [3.88, 0.638, 18.107], [1.766, 9.446, 23.636], [7.269, 6.553, 15.261], [5.266, 9.444, 23.632], [8.732, 8.498, 19.809], [8.958, 2.825, 17.01], [8.719, 5.995, 20.067], [3.517, 3.047, 23.198], [5.192, 5.93, 19.731], [3.605, 2.145, 19.51], [8.148, 0.768, 16.65], [7.286, 1.474, 14.0], [3.519, 4.516, 21.807], [7.018, 4.515, 21.816], [5.529, 4.555, 18.135], [1.775, 7.003, 23.58], [0.025, 5.801, 17.93], [0.016, 4.519, 21.819], [7.016, 3.042, 23.202], [9.572, 8.127, 17.55], [5.495, 0.627, 19.911], [8.766, 7.002, 23.587], [3.426, 7.281, 19.501], [0.184, 1.915, 19.491], [1.154, 8.617, 13.343], [0.434, 3.032, 17.632], [2.978, 6.241, 17.709], [1.77, 4.195, 23.628], [7.02, 1.79, 21.616], [7.014, 7.386, 19.588], [3.524, 7.044, 21.622], [0.008, 1.793, 21.621], [0.728, 3.91, 13.435], [5.269, 5.634, 22.104], [0.014, 9.765, 21.822], [7.019, 7.043, 21.625], [5.382, 3.186, 19.831], [3.515, 9.764, 21.815], [8.764, 4.194, 23.636], [8.814, 6.312, 16.718], [1.688, 4.567, 18.3], [3.518, 8.296, 23.208], [10.336, 7.142, 19.484], [0.016, 8.298, 23.215], [8.766, 5.634, 22.112], [3.59, 3.679, 18.106], [5.267, 1.75, 23.568], [7.016, 8.295, 23.212], [3.515, 1.79, 21.616], [8.545, 0.587, 19.898], [7.018, 9.762, 21.818], [5.268, 7.0, 23.581], [8.734, 9.841, 18.22], [0.015, 3.046, 23.206], [6.916, 3.064, 17.755], [5.267, 0.378, 22.099], [0.018, 7.045, 21.63], [8.764, 9.446, 23.64], [1.765, 0.382, 22.105], [5.264, 4.192, 23.628], [8.051, 7.612, 13.744], [1.774, 5.829, 19.958], [1.893, 0.676, 19.932], [8.927, 2.944, 19.162], [1.764, 1.754, 23.572], [8.764, 0.382, 22.106], [7.078, 2.113, 19.588], [1.769, 5.635, 22.106], [5.326, 4.937, 16.265], [8.762, 1.752, 23.579], [3.848, 8.629, 17.96], [1.602, 8.318, 19.38], [8.902, 4.476, 16.103], [10.227, 1.418, 12.406], [6.718, 9.278, 18.161], [5.074, 9.773, 18.712], [8.557, 0.483, 14.912], [0.403, 2.3, 13.828], [2.964, 7.101, 16.156], [1.766, 3.182, 19.793], [1.98, 6.084, 15.164], [5.159, 8.471, 20.01], [-0.034, 0.413, 18.131], [2.459, 5.206, 13.332], [7.187, 6.199, 17.954], [1.822, 8.548, 16.125], [4.521, 7.453, 15.458], [9.627, 2.036, 15.018], [5.475, 6.012, 14.904], [7.986, 9.483, 14.115], [6.159, 7.002, 13.24], [9.728, 7.317, 14.954], [1.965, 1.58, 14.321], [0.455, 8.604, 14.973], [1.956, 9.944, 18.012]]}, "notes_on_the_results": {"known_limit": "Where our DFT code holds a lanthanide's 4f shell in the core, it uses pslibrary's PAW files with an added f projector. That projector was set by agreement with VASP, so a repeat in VASP isn't wholly independent. "}, "run_times": ["melt and quench of 2 cells with the learned potential PET-MAD, 64 runs (167 atoms): 2,056 to 4,812 s each on 4 vCPUs (AMD EPYC, Intel Xeon).", "r²SCAN relaxation in our DFT code, 127 runs (167 atoms): 103 to 2,742 s each on 16 vCPUs (AMD EPYC, Intel Xeon).", "HSE06 single point in our DFT code, 4 runs (167 atoms): 572 to 2,752 s each on 16 vCPUs (AMD EPYC, Intel Xeon)."]}